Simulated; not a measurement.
{"formula": "Ca2Pt2Cd", "space_group": "Immm", "property": "surface energy and work function", "of": {"face": "(0 1 1)", "terminations": ["Cd, with Pt at 1.33 Å beneath it as cut", "Pt, with Ca at 0.12 Å beneath it as cut"]}, "method": {"name": "r²SCAN on a slab", "program": "dft", "known_error": "In our r²SCAN tests, work functions were 0.2 eV too low on average and up to 0.7 (37 faces of 16 crystals), and five elements' mean surface energies within 21% of measurement; compounds' are untested."}, "notes": ["The surface stress is rough: in our test on one face of a metal, it went from 0.8 to 1.9 N/m with the mesh and the thickness.", "The slab's two sides differ, so its energy and stress are their means, and any pair of numbers is in the order of the terminations.", "The slab is bare and stoichiometric. A learned potential (PET-OMat) chose its cut and starting positions, from which r²SCAN relaxed it, with its middle held. A reconstruction may have been missed, and no other thickness was tried.", "The values leave out spin–orbit coupling."], "values": {"mean_surface_energy_J_per_m2": 1.03, "work_function_eV": [3.64, 3.2], "mean_tensile_surface_stress_averaged_over_directions_N_per_m": 0.9, "outer_atoms_move_out_from_slab_middle_A": [{"Cd": -0.03}, {"Pt": -0.24}]}, "structure": {"cell": {"a": 4.442, "b": 5.88, "c": 8.524}, "sites": [["Ca", "4i", 0, 0, 0.2987], ["Pt", "4g", 0, 0.2745, 0], ["Cd", "2b", 0, 0.5, 0.5]], "relaxed_in": "r²SCAN", "starting_structure": "a calculated one from the Materials Project", "slab": {"atoms": 15, "thickness_A": 14.5, "surface_cell": {"a": 4.44, "b": 5.63, "gamma": 66.8}}}, "ground_state": {"method": "r²SCAN", "program": "dft", "energy_above_hull_meV_per_atom": 0, "magnetic_order": "none"}, "notes_on_the_results": {"notes": ["The cut breaks 17.4 Ca–Cd (3.38 to 3.40 Å), 8.7 Ca–Ca (3.78 Å), 8.7 Ca–Pt (3.01 Å), 8.7 Pt–Cd (2.75 Å) and 4.3 Pt–Pt (3.23 Å) bonds per nm², for the two new faces together.", "Another cut of this face gives 0.99 J/m²."]}, "run_times": {"this_property": ["The learned potential PET-OMat, first guess at the structure, which DFT may not use (5 atoms): 10 s on 4 vCPUs (AMD EPYC).", "The learned potential PET-OMat, screening and relaxations of candidate slabs, 3 runs (at most 112 atoms): from 30 s (1 face) to 2.9 min (12 faces) on 16 vCPUs, summing to 3.9 min.", "r²SCAN relaxation in a fixed cell, 5 runs (cell with vacuum, 4 steps): from 27 s (20 atoms, 63 k-points) to 76 s (40 atoms, 28 k-points) on 16 vCPUs (AMD EPYC), summing to 4.0 min.", "r²SCAN single point, 8 runs: from 27 s (5 atoms, 2,366 k-points) to 1.9 min (40 atoms, 60 k-points, cell with vacuum) on 16 vCPUs (AMD EPYC), summing to 6.8 min.", "r²SCAN single point, 2 runs (5 atoms): 39 s (1,700 k-points) and 81 s (2,080 k-points) on 4 vCPUs (AMD EPYC).", "Together these used 4.1 vCPU-hours.", "These runs were for 5 cuts of its faces together."]}}